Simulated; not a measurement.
{"formula": "Na2Cu2ZrS4", "space_group": "C2/m", "property": "spin–orbit splittings at the band edges", "method": {"name": "r²SCAN with spin–orbit coupling", "program": "our DFT code", "known_error": "In our tests on 11 semiconductors with no atom heavier than tellurium, r²SCAN's split-off energies were typically 5% under the measured ones (in Carrier and Wei, arXiv:cond-mat/0403409), while its gaps are usually too narrow, and its spin splittings have had only one test against measurement (Sakano et al., arXiv:1205.3005)."}, "notes": ["The bands, and so the gap, were made self-consistent with spin–orbit coupling, with no atom moved.", "The crystal has an inversion, which with time reversal keeps every level twofold, so no band's spins are split.", "The remaining notes are on the crystal's structure and ground state.", "r²SCAN puts Cu's and Ag's filled d levels too high, so such a compound's gap is typically 0.6 to 1.1 eV too narrow, and can close."], "values": {"r²SCAN_gap_without_the_coupling_eV": 0.11, "r²SCAN_gap_with_the_coupling_eV": 0.11, "valence_top_at": "Γ", "conduction_bottom_at": "Γ", "valence_spin_splitting_meV": 0, "valence_spin_splitting_coefficient_α_eV_Å": 0, "conduction_spin_splitting_meV": 0, "conduction_spin_splitting_coefficient_α_eV_Å": 0}, "structure": {"cell": {"a": 13.676, "b": 3.728, "c": 7.068, "beta": 112.45}, "sites": [["Na", "4i", 0.138, 0, 0.5591], ["Cu", "4i", 0.32, 0, 0.0116], ["Zr", "2a", 0, 0, 0], ["S", "4i", 0.2045, 0, 0.2008], ["S", "4i", 0.4891, 0, 0.2469]], "relaxed_in": "r²SCAN", "starting_structure": "a calculated one from the Materials Project"}, "ground_state": {"method": "r²SCAN", "program": "our DFT code", "energy_above_hull_meV_per_atom": 1, "magnetic_order": "none"}, "repeats": [{"of": "a study of the band edges with spin–orbit coupling", "report": ["VASP calculated the crystal again in r²SCAN with spin–orbit coupling, self-consistently and with no atom moved. VASP's levels were taken at the k-points of our DFT code's edges. The bands without the coupling are our DFT code's.", "Band gap with the coupling: 0.11 eV, direct, at Γ.", "Without the coupling, neither edge is a threefold level that lies clear of the other bands, so no split-off energy is given.", "The crystal has an inversion, which with time reversal keeps every level twofold, so no band's spins are split."]}], "notes_on_the_results": {"notes": ["Without the coupling, neither edge is a threefold level that lies clear of the other bands, so no split-off energy is given."]}, "run_times": {"this_property": ["Our DFT code, r²SCAN+SOC single point with band energies (9 atoms, 96 k-points, with a search for the band edges over many further k-points): 8 s on 16 vCPUs (AMD EPYC)."]}}